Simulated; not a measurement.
{"formula": "K2ScPaS4", "space_group": "P2/m", "property": "band gap", "method": {"name": "HSE06, without phonons or spin–orbit coupling", "program": "dft", "known_error": "In our tests HSE06 left no gap in two magnets that are measured to have one of about 1 eV or more."}, "notes": ["The calculation keeps the crystal's symmetry, so it could miss a gap that needs orbitals or charges to order, or atoms to pair.", "The remaining notes are on the crystal's structure and ground state.", "Few compounds of Pa have been made, so a missing competing phase is likelier than usual.", "A partly filled 5f shell has several states in r²SCAN, and a calculation can end in one that is up to 0.1 eV per atom above the lowest, with another gap and another ranking of the magnetic orders.", "r²SCAN puts the filled 5f levels of protactinium too high and the empty ones too low, which can close a gap.", "r²SCAN can give a metal moments that are too large, or that the real one lacks, and can choose the wrong order."], "caution": "Some of these results are doubtful; see the notes after them.", "values": {"band_gap_eV": 0.0}, "structure": {"cell": {"a": 6.859, "b": 3.913, "c": 7.704, "beta": 106.8}, "sites": [["K", "1a", 0, 0, 0], ["K", "1e", 0.5, 0.5, 0], ["Sc", "1f", 0, 0.5, 0.5], ["Pa", "1g", 0.5, 0, 0.5], ["S", "2m", 0.2218, 0, 0.6969], ["S", "2n", 0.2511, 0.5, 0.2935]], "relaxed_in": "r²SCAN", "starting_structure": "a calculated one from the Alexandria database"}, "ground_state": {"method": "r²SCAN", "program": "dft", "energy_above_hull_meV_per_atom": 50, "band_gap_eV": 0.0, "band_gap_with_spin_orbit_eV": 0.0, "magnetic_order": "antiferromagnetic", "kind_of_order_is_decided_in_this_method": false}, "notes_on_the_results": {"notes": ["HSE06's state is the lower of two that were found with the d or f orbitals filled differently, by 17 meV per atom.", "The remaining notes are on the crystal's structure and ground state.", "The ground state's moments on protactinium are the spins alone, without the orbital moments that spin–orbit coupling brings. The real moments on protactinium, and their order, may be quite different, or they may vanish.", "The magnetic order is undecided, since the lowest states are too close to rank with confidence."]}, "run_times": {"this_property": ["HSE06 single point with band energies, 2 runs (16 atoms, 40 k-points, bands at 8 k-points, spin-polarised): 9.8 to 11 min each on 32 vCPUs (Intel Xeon).", "PBEsol+U single point, 3 runs (16 atoms, 8 k-points, spin-polarised): 19 to 30 s each on 4 vCPUs (Intel Xeon), summing to 68 s.", "PBEsol+U search for the lowest filling of the orbitals (16 atoms, 8 k-points, spin-polarised, light settings): 3.2 min on 4 vCPUs (Intel Xeon).", "Together these used 12 vCPU-hours."]}}